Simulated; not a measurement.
{"material": "monolayer GeS on Ag(110)", "family": "contacts to monolayer semiconductors", "design": {"channel": "GeS", "contact": "Ag", "face": "(110)"}, "system": "monolayer GeS on Ag(110)", "channel": "GeS", "contact": "Ag", "contact_structure": "fcc", "contact_face": "(110)", "method": "One unstrained sheet on a slab of the contact, relaxed in r²SCAN+rVV10 by our DFT code, with 0.1 eV of Gaussian smearing, from a structure that the learned potential PET-MAD had chosen and relaxed. The free sheet's HSE06 band edges, with spin–orbit shifts from r²SCAN in VASP, are placed by the electrostatic potential at the sheet's innermost atoms. The values are the cells' weighted mean.", "check_against_measurements": {"summary": "Against published spectra of 18 monolayers on clean conductors (such as those of Bruix et al.), hole barriers were 0.20 eV off (root mean square, and 0.64 at worst), and the change from one channel to another 0.13 eV off, while three monolayer transistors' electron barriers (Xing et al. and Liu et al.) were 0.16 to 0.63 eV under the calculated ones. The change from one contact to another is much less sure: in those spectra it was 0.23 eV off, no better than predicting no change (0.20), and in devices, mostly of thicker flakes that were calculated as one sheet, it was 0.34 eV off against 0.42, a gain that rests on one laboratory's series, with only 5 of 14 large calculated changes measured at half their size or more. One more measured contact gave no result, as its relaxation didn't settle. A later comparison, with one spectrum each of MoSSe, WSSe, PtTe₂, phosphorene, arsenene and PbI₂ (such as that of Sakano et al.), was worse: their hole barriers were 0.38 eV off (0.73 for phosphorene), and a change of channel 0.41 eV, against 0.73 for predicting none. Beyond those, only the dichalcogenides of Mo and W, PtSe₂, InSe and GaSe were compared. The other properties, the metallic compounds and most of the other contacts weren't.", "properties": {"electron barrier": {"bar": "missed, with an error of 0.23 eV in a change of contact in spectra, against 0.20 for predicting no change, though it met the bar in devices and, over all the spectra, for a change of channel", "least_change_taken_as_resolved": "0.45 eV"}, "hole barrier": {"bar": "missed, with an error of 0.23 eV in a change of contact in spectra, against 0.20 for predicting no change, though it met the bar in devices and, over all the spectra, for a change of channel", "least_change_taken_as_resolved": "0.45 eV"}}, "failed": {"a barrier's change between two contacts, against spectra": "an error in a change of 0.23 eV, against a bar of 0.40 and 0.20 for predicting no change, though it beat that against devices"}}, "limits": "This is an ideal, clean and static contact to an undoped sheet, unlike a metal that is evaporated straight onto one. The free sheet's edges are moved rigidly, which leaves out the contact's screening of the gap and the mixing of their states. Barriers read from transistors can be far lower. Only pure Fe, Co and Ni have spin, and no charge density wave is looked for, though a contact's free top layer can relax into one. The sheet can shift one thin slab's work function by up to about 0.3 eV.", "caution": "Some of these results are doubtful; see the notes after them.", "definitions": "The electron barrier is the sheet's conduction edge less the Fermi level, and the hole barrier the Fermi level less its valence edge. The spacing is between the two facing planes of atoms. The work of separation parts the two without letting either relax.", "free_sheet": {"structure": "puckered", "lattice_A": [3.532, 4.607], "ionisation_energy_eV": 5.555, "electron_affinity_eV": 3.155}, "values": {"electron_barrier_eV": 0.774, "hole_barrier_eV": 1.625, "work_function_of_slab_underside_eV": 4.183, "vacuum_level_change_on_adding_sheet_eV": -0.089, "rigid_work_of_separation_J_per_m2": 0.847, "spacing_between_outer_planes_A": 2.389}, "cells": [{"contact_thickness": "6 planes", "contact_strains": [-0.0054, -0.0253], "area_A2": 113.91, "weight": 0.5, "values": {"electron_barrier_eV": 0.815, "hole_barrier_eV": 1.584, "work_function_of_slab_underside_eV": 4.178, "vacuum_level_change_on_adding_sheet_eV": -0.021, "rigid_work_of_separation_J_per_m2": 0.867, "spacing_between_outer_planes_A": 2.387}, "largest_force_eV_per_A": 0.013, "structure_from_learned_potential": {"cell_A": [[-7.065, 4.607, 0.0], [-10.597, -9.213, 0.0], [0.0, 0.0, 26.452]], "symbols": ["Ge", "Ge", "S", "S", "Ge", "Ge", "S", "S", "Ge", "Ge", "S", "S", "Ge", "Ge", "S", "S", "Ge", "Ge", "S", "S", "Ge", "Ge", "S", "S", "Ge", "Ge", "S", "S", "Ag", "Ag", "Ag", "Ag", "Ag", "Ag", "Ag", "Ag", "Ag", "Ag", "Ag", "Ag", "Ag", "Ag", "Ag", "Ag", "Ag", "Ag", "Ag", "Ag", "Ag", "Ag", "Ag", "Ag", "Ag", "Ag", "Ag", "Ag", "Ag", "Ag", "Ag", "Ag", "Ag", "Ag", "Ag", "Ag", "Ag", "Ag", "Ag", "Ag", "Ag", "Ag", "Ag", "Ag", "Ag", "Ag", "Ag", "Ag", "Ag", "Ag", "Ag", "Ag", "Ag", "Ag", "Ag", "Ag", "Ag", "Ag", "Ag", "Ag"], "positions_A": [[-31.986, -9.269, 16.719], [-30.201, -6.907, 19.351], [-31.954, -8.514, 19.037], [-30.234, -6.272, 16.993], [-28.427, -9.245, 16.646], [-26.672, -6.859, 19.261], [-28.409, -8.464, 18.984], [-26.697, -6.087, 16.891], [-28.533, -4.586, 16.589], [-26.763, -2.268, 19.365], [-28.525, -3.845, 18.923], [-26.726, -1.568, 17.04], [-24.961, -9.289, 16.53], [-23.21, -6.861, 19.261], [-24.939, -8.444, 18.852], [-23.168, -6.044, 16.922], [-24.925, -4.433, 16.658], [-23.181, -2.259, 19.452], [-24.967, -3.83, 19.016], [-23.154, -1.637, 17.127], [-21.345, -4.501, 16.763], [-19.587, -2.228, 19.395], [-21.373, -3.823, 19.085], [-19.584, -1.623, 17.033], [-17.832, -4.661, 16.795], [-16.046, -2.294, 19.355], [-17.84, -3.87, 19.076], [-16.085, -1.687, 16.986], [-7.762, 1.806, 14.472], [-3.867, 0.94, 14.329], [-0.007, 0.019, 14.261], [-8.493, -0.955, 14.263], [-4.604, -1.844, 14.358], [-13.083, -2.775, 14.464], [-9.218, -3.692, 14.466], [-5.294, -4.575, 14.318], [-13.781, -5.512, 14.266], [-9.889, -6.476, 14.343], [-2.289, -0.953, 12.926], [-5.496, 2.751, 12.915], [-12.188, -7.356, 12.883], [-10.057, 0.932, 12.906], [-6.186, 0.0, 12.907], [-7.593, -5.53, 12.938], [-10.795, -1.863, 12.913], [-6.902, -2.776, 12.897], [-15.35, -3.668, 12.884], [-11.468, -4.596, 12.924], [-3.886, 0.921, 11.412], [0.0, 0.0, 11.412], [-13.777, -5.528, 11.412], [-4.592, -1.843, 11.412], [-7.772, 1.843, 11.412], [-9.184, -3.685, 11.412], [-5.299, -4.607, 11.412], [-8.478, -0.921, 11.412], [-9.891, -6.449, 11.412], [-13.07, -2.764, 11.412], [-5.475, 2.764, 9.918], [-12.187, -7.371, 9.918], [-15.366, -3.685, 9.918], [-6.182, 0.0, 9.918], [-2.296, -0.921, 9.918], [-10.774, -1.843, 9.918], [-6.888, -2.764, 9.918], [-10.068, 0.921, 9.918], [-11.481, -4.607, 9.918], [-7.595, -5.528, 9.918], [0.0, 0.0, 8.392], [-13.777, -5.528, 8.392], [-9.891, -6.449, 8.392], [-7.772, 1.843, 8.392], [-3.886, 0.921, 8.392], [-5.299, -4.607, 8.392], [-8.478, -0.921, 8.392], [-4.592, -1.843, 8.392], [-13.07, -2.764, 8.392], [-9.184, -3.685, 8.392], [-12.187, -7.371, 7.0], [-15.366, -3.685, 7.0], [-11.481, -4.607, 7.0], [-2.296, -0.921, 7.0], [-5.475, 2.764, 7.0], [-6.888, -2.764, 7.0], [-10.068, 0.921, 7.0], [-6.182, 0.0, 7.0], [-7.595, -5.528, 7.0], [-10.774, -1.843, 7.0]]}, "structure_after_dft": {"cell_A": [[-7.065, 4.607, 0.0], [-10.597, -9.213, 0.0], [0.0, 0.0, 26.452]], "symbols": ["Ge", "Ge", "S", "S", "Ge", "Ge", "S", "S", "Ge", "Ge", "S", "S", "Ge", "Ge", "S", "S", "Ge", "Ge", "S", "S", "Ge", "Ge", "S", "S", "Ge", "Ge", "S", "S", "Ag", "Ag", "Ag", "Ag", "Ag", "Ag", "Ag", "Ag", "Ag", "Ag", "Ag", "Ag", "Ag", "Ag", "Ag", "Ag", "Ag", "Ag", "Ag", "Ag", "Ag", "Ag", "Ag", "Ag", "Ag", "Ag", "Ag", "Ag", "Ag", "Ag", "Ag", "Ag", "Ag", "Ag", "Ag", "Ag", "Ag", "Ag", "Ag", "Ag", "Ag", "Ag", "Ag", "Ag", "Ag", "Ag", "Ag", "Ag", "Ag", "Ag", "Ag", "Ag", "Ag", "Ag", "Ag", "Ag", "Ag", "Ag", "Ag", "Ag"], "positions_A": [[-31.994, -9.242, 16.734], [-30.222, -6.888, 19.339], [-31.974, -8.503, 19.107], [-30.264, -6.272, 16.941], [-28.426, -9.218, 16.641], [-26.697, -6.84, 19.277], [-28.435, -8.439, 19.014], [-26.688, -6.08, 16.879], [-28.546, -4.565, 16.62], [-26.746, -2.286, 19.37], [-28.522, -3.856, 18.988], [-26.709, -1.606, 17.021], [-24.98, -9.257, 16.557], [-23.208, -6.855, 19.274], [-24.954, -8.425, 18.913], [-23.152, -6.075, 16.902], [-24.917, -4.418, 16.675], [-23.153, -2.278, 19.441], [-24.942, -3.858, 19.07], [-23.142, -1.659, 17.103], [-21.338, -4.511, 16.748], [-19.573, -2.256, 19.381], [-21.353, -3.855, 19.097], [-19.597, -1.61, 17.008], [-17.824, -4.666, 16.779], [-16.061, -2.298, 19.359], [-17.839, -3.892, 19.098], [-16.111, -1.684, 16.955], [-7.761, 1.817, 14.37], [-3.862, 0.935, 14.282], [-0.0, 0.008, 14.22], [-8.499, -0.947, 14.238], [-4.626, -1.837, 14.297], [-13.06, -2.752, 14.376], [-9.205, -3.704, 14.346], [-5.274, -4.586, 14.25], [-13.774, -5.506, 14.243], [-9.876, -6.462, 14.298], [-2.296, -0.941, 12.909], [-5.48, 2.756, 12.904], [-12.184, -7.357, 12.875], [-10.061, 0.936, 12.89], [-6.188, 0.006, 12.892], [-7.586, -5.528, 12.909], [-10.784, -1.859, 12.877], [-6.904, -2.775, 12.875], [-15.348, -3.67, 12.881], [-11.474, -4.6, 12.91], [-3.886, 0.921, 11.394], [0.0, 0.0, 11.394], [-13.777, -5.528, 11.394], [-4.592, -1.843, 11.394], [-7.772, 1.843, 11.394], [-9.184, -3.685, 11.394], [-5.299, -4.607, 11.394], [-8.478, -0.921, 11.394], [-9.891, -6.449, 11.394], [-13.07, -2.764, 11.394], [-5.475, 2.764, 9.939], [-12.187, -7.371, 9.939], [-15.366, -3.685, 9.939], [-6.182, 0.0, 9.939], [-2.296, -0.921, 9.939], [-10.774, -1.843, 9.939], [-6.888, -2.764, 9.939], [-10.068, 0.921, 9.939], [-11.481, -4.607, 9.939], [-7.595, -5.528, 9.939], [0.0, 0.0, 8.425], [-13.777, -5.528, 8.425], [-9.891, -6.449, 8.425], [-7.772, 1.843, 8.425], [-3.886, 0.921, 8.425], [-5.299, -4.607, 8.425], [-8.478, -0.921, 8.425], [-4.592, -1.843, 8.425], [-13.07, -2.764, 8.425], [-9.184, -3.685, 8.425], [-12.187, -7.371, 7.055], [-15.366, -3.685, 7.055], [-11.481, -4.607, 7.055], [-2.296, -0.921, 7.055], [-5.475, 2.764, 7.055], [-6.888, -2.764, 7.055], [-10.068, 0.921, 7.055], [-6.182, 0.0, 7.055], [-7.595, -5.528, 7.055], [-10.774, -1.843, 7.055]]}}, {"contact_thickness": "7 planes", "contact_strains": [-0.0054, -0.0253], "area_A2": 113.91, "weight": 0.5, "values": {"electron_barrier_eV": 0.733, "hole_barrier_eV": 1.667, "work_function_of_slab_underside_eV": 4.188, "vacuum_level_change_on_adding_sheet_eV": -0.156, "rigid_work_of_separation_J_per_m2": 0.828, "spacing_between_outer_planes_A": 2.392}, "largest_force_eV_per_A": 0.014, "structure_from_learned_potential": {"cell_A": [[-7.065, 4.607, 0.0], [-10.597, -9.213, 0.0], [0.0, 0.0, 27.941]], "symbols": ["Ge", "Ge", "S", "S", "Ge", "Ge", "S", "S", "Ge", "Ge", "S", "S", "Ge", "Ge", "S", "S", "Ge", "Ge", "S", "S", "Ge", "Ge", "S", "S", "Ge", "Ge", "S", "S", "Ag", "Ag", "Ag", "Ag", "Ag", "Ag", "Ag", "Ag", "Ag", "Ag", "Ag", "Ag", "Ag", "Ag", "Ag", "Ag", "Ag", "Ag", "Ag", "Ag", "Ag", "Ag", "Ag", "Ag", "Ag", "Ag", "Ag", "Ag", "Ag", "Ag", "Ag", "Ag", "Ag", "Ag", "Ag", "Ag", "Ag", "Ag", "Ag", "Ag", "Ag", "Ag", "Ag", "Ag", "Ag", "Ag", "Ag", "Ag", "Ag", "Ag", "Ag", "Ag", "Ag", "Ag", "Ag", "Ag", "Ag", "Ag", "Ag", "Ag", "Ag", "Ag", "Ag", "Ag", "Ag", "Ag", "Ag", "Ag", "Ag", "Ag"], "positions_A": [[-31.996, -9.276, 18.206], [-30.212, -6.91, 20.837], [-31.963, -8.518, 20.524], [-30.245, -6.27, 18.48], [-28.438, -9.249, 18.129], [-26.685, -6.861, 20.748], [-28.421, -8.466, 20.468], [-26.708, -6.088, 18.378], [-28.542, -4.585, 18.079], [-26.772, -2.271, 20.854], [-28.535, -3.848, 20.413], [-26.735, -1.576, 18.528], [-24.972, -9.29, 18.016], [-23.221, -6.863, 20.747], [-24.951, -8.445, 20.339], [-23.18, -6.049, 18.407], [-24.934, -4.435, 18.146], [-23.189, -2.264, 20.941], [-24.977, -3.834, 20.506], [-23.164, -1.644, 18.616], [-21.355, -4.51, 18.251], [-19.594, -2.233, 20.881], [-21.382, -3.827, 20.572], [-19.592, -1.628, 18.519], [-17.841, -4.669, 18.282], [-16.056, -2.298, 20.84], [-17.849, -3.875, 20.562], [-16.094, -1.689, 18.472], [-7.762, 1.806, 15.961], [-3.868, 0.939, 15.819], [-0.006, 0.019, 15.75], [-8.493, -0.955, 15.753], [-4.604, -1.844, 15.846], [-13.083, -2.773, 15.955], [-9.217, -3.692, 15.954], [-5.292, -4.574, 15.808], [-13.78, -5.513, 15.754], [-9.888, -6.476, 15.83], [-2.289, -0.953, 14.413], [-5.496, 2.75, 14.401], [-12.189, -7.357, 14.368], [-10.056, 0.933, 14.393], [-6.188, -0.0, 14.393], [-7.593, -5.529, 14.424], [-10.796, -1.862, 14.4], [-6.903, -2.776, 14.385], [-15.349, -3.668, 14.37], [-11.468, -4.596, 14.411], [-3.886, 0.921, 12.905], [0.0, 0.0, 12.905], [-13.777, -5.528, 12.905], [-4.592, -1.843, 12.905], [-7.772, 1.843, 12.905], [-9.184, -3.685, 12.905], [-5.299, -4.607, 12.905], [-8.478, -0.921, 12.905], [-9.891, -6.449, 12.905], [-13.07, -2.764, 12.905], [-5.475, 2.764, 11.398], [-12.187, -7.371, 11.398], [-15.366, -3.685, 11.398], [-6.182, 0.0, 11.398], [-2.296, -0.921, 11.398], [-10.774, -1.843, 11.398], [-6.888, -2.764, 11.398], [-10.068, 0.921, 11.398], [-11.481, -4.607, 11.398], [-7.595, -5.528, 11.398], [0.0, 0.0, 9.922], [-13.777, -5.528, 9.922], [-9.891, -6.449, 9.922], [-7.772, 1.843, 9.922], [-3.886, 0.921, 9.922], [-5.299, -4.607, 9.922], [-8.478, -0.921, 9.922], [-4.592, -1.843, 9.922], [-13.07, -2.764, 9.922], [-9.184, -3.685, 9.922], [-12.187, -7.371, 8.385], [-15.366, -3.685, 8.385], [-11.481, -4.607, 8.385], [-2.296, -0.921, 8.385], [-5.475, 2.764, 8.385], [-6.888, -2.764, 8.385], [-10.068, 0.921, 8.385], [-6.182, 0.0, 8.385], [-7.595, -5.528, 8.385], [-10.774, -1.843, 8.385], [-13.777, -5.528, 7.0], [-9.891, -6.449, 7.0], [-13.07, -2.764, 7.0], [-3.886, 0.921, 7.0], [0.0, 0.0, 7.0], [-8.478, -0.921, 7.0], [-4.592, -1.843, 7.0], [-7.772, 1.843, 7.0], [-9.184, -3.685, 7.0], [-5.299, -4.607, 7.0]]}, "structure_after_dft": {"cell_A": [[-7.065, 4.607, 0.0], [-10.597, -9.213, 0.0], [0.0, 0.0, 27.941]], "symbols": ["Ge", "Ge", "S", "S", "Ge", "Ge", "S", "S", "Ge", "Ge", "S", "S", "Ge", "Ge", "S", "S", "Ge", "Ge", "S", "S", "Ge", "Ge", "S", "S", "Ge", "Ge", "S", "S", "Ag", "Ag", "Ag", "Ag", "Ag", "Ag", "Ag", "Ag", "Ag", "Ag", "Ag", "Ag", "Ag", "Ag", "Ag", "Ag", "Ag", "Ag", "Ag", "Ag", "Ag", "Ag", "Ag", "Ag", "Ag", "Ag", "Ag", "Ag", "Ag", "Ag", "Ag", "Ag", "Ag", "Ag", "Ag", "Ag", "Ag", "Ag", "Ag", "Ag", "Ag", "Ag", "Ag", "Ag", "Ag", "Ag", "Ag", "Ag", "Ag", "Ag", "Ag", "Ag", "Ag", "Ag", "Ag", "Ag", "Ag", "Ag", "Ag", "Ag", "Ag", "Ag", "Ag", "Ag", "Ag", "Ag", "Ag", "Ag", "Ag", "Ag"], "positions_A": [[-32.016, -9.236, 18.218], [-30.232, -6.887, 20.805], [-31.991, -8.502, 20.578], [-30.27, -6.272, 18.425], [-28.446, -9.209, 18.116], [-26.704, -6.846, 20.752], [-28.449, -8.446, 20.482], [-26.694, -6.086, 18.379], [-28.546, -4.567, 18.106], [-26.753, -2.293, 20.848], [-28.531, -3.867, 20.47], [-26.718, -1.618, 18.508], [-24.991, -9.252, 18.036], [-23.215, -6.861, 20.75], [-24.964, -8.436, 20.386], [-23.161, -6.086, 18.395], [-24.924, -4.427, 18.163], [-23.168, -2.287, 20.916], [-24.955, -3.871, 20.558], [-23.158, -1.666, 18.586], [-21.35, -4.523, 18.235], [-19.598, -2.257, 20.844], [-21.372, -3.869, 20.586], [-19.618, -1.609, 18.484], [-17.84, -4.67, 18.267], [-16.081, -2.292, 20.82], [-17.86, -3.894, 20.578], [-16.126, -1.679, 18.434], [-7.763, 1.818, 15.85], [-3.862, 0.938, 15.768], [-0.004, 0.009, 15.702], [-8.498, -0.945, 15.717], [-4.628, -1.838, 15.778], [-13.058, -2.753, 15.852], [-9.199, -3.698, 15.826], [-5.275, -4.585, 15.728], [-13.767, -5.507, 15.72], [-9.872, -6.465, 15.772], [-2.299, -0.94, 14.378], [-5.481, 2.756, 14.374], [-12.184, -7.358, 14.342], [-10.06, 0.937, 14.358], [-6.186, 0.007, 14.362], [-7.585, -5.528, 14.373], [-10.781, -1.856, 14.346], [-6.902, -2.771, 14.343], [-15.348, -3.673, 14.35], [-11.47, -4.6, 14.374], [-3.886, 0.921, 12.884], [0.0, 0.0, 12.884], [-13.777, -5.528, 12.884], [-4.592, -1.843, 12.884], [-7.772, 1.843, 12.884], [-9.184, -3.685, 12.884], [-5.299, -4.607, 12.884], [-8.478, -0.921, 12.884], [-9.891, -6.449, 12.884], [-13.07, -2.764, 12.884], [-5.475, 2.764, 11.402], [-12.187, -7.371, 11.402], [-15.366, -3.685, 11.402], [-6.182, 0.0, 11.402], [-2.296, -0.921, 11.402], [-10.774, -1.843, 11.402], [-6.888, -2.764, 11.402], [-10.068, 0.921, 11.402], [-11.481, -4.607, 11.402], [-7.595, -5.528, 11.402], [0.0, 0.0, 9.946], [-13.777, -5.528, 9.946], [-9.891, -6.449, 9.946], [-7.772, 1.843, 9.946], [-3.886, 0.921, 9.946], [-5.299, -4.607, 9.946], [-8.478, -0.921, 9.946], [-4.592, -1.843, 9.946], [-13.07, -2.764, 9.946], [-9.184, -3.685, 9.946], [-12.187, -7.371, 8.439], [-15.366, -3.685, 8.439], [-11.481, -4.607, 8.439], [-2.296, -0.921, 8.439], [-5.475, 2.764, 8.439], [-6.888, -2.764, 8.439], [-10.068, 0.921, 8.439], [-6.182, 0.0, 8.439], [-7.595, -5.528, 8.439], [-10.774, -1.843, 8.439], [-13.777, -5.528, 7.067], [-9.891, -6.449, 7.067], [-13.07, -2.764, 7.067], [-3.886, 0.921, 7.067], [0.0, 0.0, 7.067], [-8.478, -0.921, 7.067], [-4.592, -1.843, 7.067], [-7.772, 1.843, 7.067], [-9.184, -3.685, 7.067], [-5.299, -4.607, 7.067]]}}], "notes_on_the_results": {"notes": ["some of the sheet's atoms lie about a bond's length from the contact's, so mixed states may lie in its gap"]}, "run_times": ["starting structure from the learned potential PET-MAD, 2 runs (88 to 98 atoms): 51 to 68 s each on 16 vCPUs (AMD EPYC, Intel Xeon).", "r²SCAN+rVV10 relaxation in our DFT code (88 atoms): 754 s on 16 vCPUs (Intel Xeon).", "r²SCAN+rVV10 single point in our DFT code, 2 runs (88 to 98 atoms): 144 to 411 s each on 60 vCPUs (AMD EPYC, Intel Xeon).", "r²SCAN+rVV10 single points on the whole and its two parts in our DFT code (88 atoms): 154 s on 16 vCPUs (AMD EPYC).", "r²SCAN+rVV10 relaxation in our DFT code (98 atoms): 507 s on 60 vCPUs (Intel Xeon).", "r²SCAN+rVV10 single points on the whole and its two parts in our DFT code (98 atoms): 369 s on 60 vCPUs (Intel Xeon)."]}